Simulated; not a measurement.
{"series": "The Si vacancy on CaSi (CrB type)", "what_changes": "the face", "about": "These values are gathered from the members' own records, and the series may have further members that aren't given here. A pair of members is compared in the methods that have both. The methods disagree on it if two put it in opposite orders, each by more than any stated margin, and it's otherwise too close to tell if one is within that margin. Signs are counted likewise. A percentage is null where the mean size is within the margin. Agreement between methods doesn't show that they're right.", "quantities": [{"quantity": "its migration barrier in the easiest direction, in eV", "methods_and_checks": ["Plane-wave DFT, on the structures of each member's meta-GGA, which began from a learned potential's search. PBEsol and RPBE are single points. A migration barrier is the highest saddle of the lowest route found on which the defect advances without end, over the lowest form that has the same atoms, which needn't lie on that route. The faces are bare and relaxed, and are ideal cuts unless a note says otherwise. A plane's energy here is the mean of an ideal cut's two sides, so a single face of another plane can be lower. This method missed its lab check. The main method differed from 11 measured barriers of a metal's own adatom, on faces of Al, Cu, Ir, Rh and W, by 22% on average (9 too high), and gave no value for 1 more. Our limit for passing is 20%. Vacancies, formation energies and compounds' faces are unchecked."], "members": [{"member": "(001)", "note": "Its cell has 96 sites. From r²SCAN with 60 sites to r²SCAN with the 96 that are used, its barrier along [100] goes from 1.93 to 1.68 eV and its barrier across [100] goes from 1.98 to 1.68 eV. That may come from the cell, or from a form or route that one search missed. In r²SCAN the Si vacancy on (001) forms for under 0.15 eV, so in equilibrium this face wouldn't stay as it was cut.", "r²SCAN": 1.68, "PBEsol": 1.42, "RPBE": 1.5}, {"member": "(010)", "note": "Its cell has 64 sites. The search found other magnetic states, lower by up to 0.11 eV in r²SCAN. Their energies are used, but their structures weren't relaxed again. r²SCAN tends to overstate metals' magnetism.", "r²SCAN": 2.06, "PBEsol": 2.05, "RPBE": 1.83}, {"member": "(110)"}]}, {"quantity": "its activation energy in the easiest direction, with its effective formation from the bulk at the exact composition, in eV", "methods_and_checks": ["Plane-wave DFT, on the structures of each member's meta-GGA, which began from a learned potential's search. PBEsol and RPBE are single points. A migration barrier is the highest saddle of the lowest route found on which the defect advances without end, over the lowest form that has the same atoms, which needn't lie on that route. The faces are bare and relaxed, and are ideal cuts unless a note says otherwise. A plane's energy here is the mean of an ideal cut's two sides, so a single face of another plane can be lower. This method missed its lab check. The main method differed from 11 measured barriers of a metal's own adatom, on faces of Al, Cu, Ir, Rh and W, by 22% on average (9 too high), and gave no value for 1 more. Our limit for passing is 20%. Vacancies, formation energies and compounds' faces are unchecked."], "members": [{"member": "(010)", "note": "Its cell has 64 sites. The search found other magnetic states, lower by up to 0.11 eV in r²SCAN. Their energies are used, but their structures weren't relaxed again. r²SCAN tends to overstate metals' magnetism. Among the single defects, which set the chemical potentials: The search found other magnetic states, lower by up to 0.09 eV in r²SCAN. Their energies are used, but their structures weren't relaxed again. r²SCAN tends to overstate metals' magnetism.", "r²SCAN": 3.11, "PBEsol": 3.42, "RPBE": 2.85}, {"member": "(110)"}]}]}